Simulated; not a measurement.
{"formula": "MnPd6Au5", "space_group": "Cmmm", "property": "relaxed structure and formation energy", "method": {"name": "r²SCAN", "program": "dft", "known_error": "On magnetic metals in our tests, it missed measured formation enthalpies by 0.08 eV per atom and volumes by 2% on average. Its competing phases and elements may have used any of our builds. Put on one zero, their energies agreed within 0.13 meV per atom in nine of ten, but about one magnetic run in fifty ended in another state."}, "notes": ["A learned potential took the relaxation's first steps, and DFT finished it. No distortion of lower symmetry was looked for, except any that an order of spins or orbitals brings, so the crystal may be unstable against one.", "The values with spin–orbit coupling rest on a further run, with no atom moved and the spins started along c. All the others leave it out.", "The hull is built from a list of measured and predicted phases of these elements, in the same method. Most of those were relaxed by a learned potential and then loosely by DFT, which in a few left the potential's cell as it was.", "In our tests the cohesive energies of 22 transition metals missed by 0.4 eV per atom on average, and a compound carries its elements' errors in proportion.", "The states at the Fermi level are averaged over about 0.1 eV.", "A label such as Pd1 counts that element's sites, in the structure's order.", "The formation energy is relative to antiferromagnetic δ-Mn (lower in r²SCAN than its usual form), fcc Pd (ferromagnetic in r²SCAN, unlike the real metal; the moments lower that metal by about 10 meV per Pd atom) and fcc Au.", "Our list of phases has no other structure of this formula, so none was compared.", "r²SCAN can give a metal moments that are too large, or that the real one lacks, and can choose the wrong order."], "caution": "Some of these results are doubtful; see the notes after them.", "values": {"formation_energy_eV_per_atom": -0.207, "energy_above_hull_meV_per_atom": 6, "cohesive_energy_eV_per_atom": 3.95, "band_gap_eV": 0.0, "states_at_fermi_level_per_eV_per_atom": 0.44, "unenhanced_sommerfeld_coefficient_mJ_per_K2_per_mol_of_atoms": 1.05, "density_g_per_cm3": 14.56, "volume_Å3_per_atom": 15.95, "magnetic_order": "antiferromagnetic", "kind_of_order_is_decided_in_this_method": false, "net_moment_μB_per_formula_unit": 0.0, "formation_energy_with_spin_orbit_eV_per_atom": -0.215, "band_gap_with_spin_orbit_eV": 0.0, "states_at_fermi_level_with_spin_orbit_per_eV_per_atom": 0.47, "dimensions_of_bonding": 3, "is_polar": false, "nearest_neighbours_Å": {"Pd–Au": 2.75, "Mn–Pd": 2.77}, "neighbours": {"Mn": "8 Pd (4 at 2.77 and 4 at 2.78 Å) and 4 Au at 2.84 Å [cuboctahedron]", "Pd1": "6 Au (2 at 2.75, 2 at 2.84 and 2 at 2.85 Å), 2 Mn at 2.78 Å and 4 Pd at 2.85 Å [cuboctahedron]", "Pd2": "1 Mn at 2.77 Å, 7 Au at 2.79 to 2.85 Å and 4 Pd (2 at 2.85 and 2 at 2.89 Å) [cuboctahedron]", "Au1": "8 Pd (4 at 2.82 and 4 at 2.85 Å) and 4 Au at 2.85 Å [cuboctahedron]", "Au2": "8 Pd (2 at 2.75, 4 at 2.79 and 2 at 2.82 Å), 2 Mn at 2.84 Å and 2 Au at 2.89 Å [cuboctahedron]", "Au3": "8 Pd (4 at 2.83, 2 at 2.84 and 2 at 2.85 Å) and 4 Au (2 at 2.85 and 2 at 2.87 Å) [cuboctahedron]"}, "lowest_mixture_of_other_formulas": [{"formula": "PdAu", "space_group": "I4_1/amd", "share_of_atoms": 0.5, "formation_energy_eV_per_atom": -0.111, "structure_is_from": "our own calculations"}, {"formula": "MnPd3Au2", "space_group": "Cmmm", "share_of_atoms": 0.5, "formation_energy_eV_per_atom": -0.315, "structure_is_by_analogy": true}], "energy_above_that_mixture_meV_per_atom": 6}, "structure": {"cell": {"a": 4.051, "b": 12.109, "c": 7.802}, "sites": [["Mn", "2a", 0, 0, 0], ["Pd", "4l", 0, 0.5, 0.2432], ["Pd", "8n", 0, 0.1651, 0.2459], ["Au", "2d", 0, 0, 0.5], ["Au", "4i", 0, 0.3354, 0], ["Au", "4j", 0, 0.334, 0.5]], "relaxed_in": "r²SCAN", "before_relaxation": {"source": "a calculated one from the Open Quantum Materials Database", "space_group": "Cmmm", "cell": {"a": 4.081, "b": 12.137, "c": 7.956}, "sites": [["Mn", "2a", 0, 0, 0], ["Pd", "4l", 0, 0.5, 0.243], ["Pd", "8n", 0, 0.1648, 0.2452], ["Au", "2d", 0, 0, 0.5], ["Au", "4i", 0, 0.3358, 0], ["Au", "4j", 0, 0.3337, 0.5]]}}, "notes_on_the_results": {"notes": ["The relaxed crystal is itself among the listed phases, one from OQMD.", "The magnetic order is undecided, since the lowest states are too close to rank with confidence."]}, "run_times": {"relaxation_and_ground_state": ["The learned potential PET-OMat, first guess at the structure, which DFT may not use (12 atoms): 11 s on 4 vCPUs (AMD EPYC).", "r²SCAN single point (12 atoms, 48 k-points, spin-polarised): 13 s on 4 vCPUs (AMD EPYC).", "r²SCAN single point, 12 runs (spin-polarised): from 10 s (12 atoms, 300 k-points, light settings) to 88 s (48 atoms, 80 k-points, light settings) on 16 vCPUs (AMD EPYC), summing to 6.1 min.", "r²SCAN relaxation, 4 runs (spin-polarised): from 23 s (12 atoms, 216 k-points, 6 steps) to 88 s (24 atoms, 288 k-points, 5 steps) on 16 vCPUs (AMD EPYC), summing to 2.9 min.", "r²SCAN single point with band energies (24 atoms, 288 k-points, bands at 130 k-points, spin-polarised): 94 s on 16 vCPUs (AMD EPYC).", "r²SCAN single point with density of states (24 atoms, 54 k-points, 432-point k-mesh for the density of states, spin-polarised): 40 s on 16 vCPUs (AMD EPYC).", "r²SCAN+SOC single point with density of states (24 atoms, 54 k-points, 432-point k-mesh for the density of states): 2.8 min on 16 vCPUs (AMD EPYC).", "Together these used 3.8 vCPU-hours."]}}